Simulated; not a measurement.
{"material": "amorphous Ge₁₂Si₈Te₈₀", "nominal_atomic_percent": {"Ge": 12.0, "Si": 8.0, "Te": 80.0}, "how_its_cells_were_made": "A learned potential (a NEP) cooled 6 melts of about 100 atoms (starting temperature 1200 K) at 0.7 K/ps, under 0.3 GPa, and another, PET-MAD, annealed them. VASP, in r²SCAN+rVV10 without spin, then relaxed each glass's atoms and volume at 0 K. The melts were cooled under a load, which was chosen to bring six trial glasses near their measured densities. So fast a quench leaves more disorder than a real glass has, and the composition may really crystallise or unmix.", "cell": "Number 4 of 6. One cell's values scatter about the glass's.", "atoms_in_the_cell": {"Ge": 12, "Si": 8, "Te": 80}, "structure": {"method": "A learned potential's quench, last relaxed in r²SCAN+rVV10 by our DFT code.", "cubic_cell_side_angstrom": 15.273, "positions_angstrom": {"Ge": [[2.59, 3.08, 6.67], [2.49, 12.62, 12.8], [1.5, 11.74, 9.21], [8.72, 3.16, 8.37], [12.43, 3.29, 6.75], [2.33, 10.9, 1.5], [14.97, 15.18, 12.13], [9.94, 2.5, 2.5], [9.74, 0.22, 10.03], [0.97, 2.75, 4.81], [4.95, 13.13, 0.33], [5.11, 2.43, 13.88]], "Si": [[5.26, 11.04, 8.53], [13.49, 7.54, 11.29], [7.74, 0.27, 15.21], [15.14, 5.23, 8.7], [12.51, 4.42, 15.0], [4.57, 9.72, 13.8], [5.2, 6.22, 13.57], [7.73, 6.78, 4.22]], "Te": [[2.36, 5.17, 8.14], [11.92, 5.73, 5.96], [8.68, 9.73, 7.27], [8.56, 4.52, 4.78], [13.59, 9.37, 9.53], [3.85, 1.77, 0.78], [14.61, 6.19, 6.43], [2.39, 15.14, 12.26], [11.65, 14.96, 8.3], [3.9, 5.55, 4.32], [7.58, 11.1, 9.53], [8.36, 5.67, 7.81], [13.56, 3.32, 9.2], [10.51, 5.76, 14.33], [0.5, 9.05, 1.34], [13.8, 11.71, 14.55], [14.89, 10.57, 5.52], [11.27, 0.17, 3.0], [11.6, 6.03, 10.51], [8.64, 12.02, 5.62], [5.04, 3.3, 5.76], [2.09, 13.1, 0.09], [6.47, 0.35, 13.03], [6.62, 8.32, 13.37], [12.35, 2.35, 13.53], [6.81, 4.42, 14.4], [13.88, 1.74, 5.2], [7.74, 6.5, 10.45], [4.14, 8.93, 9.24], [5.47, 11.56, 6.04], [2.09, 1.11, 8.23], [4.35, 9.41, 4.72], [1.89, 9.6, 7.74], [5.89, 7.28, 5.95], [13.37, 8.31, 13.63], [0.41, 8.37, 3.98], [8.58, 10.1, 2.46], [4.56, 5.54, 11.23], [14.67, 5.73, 14.69], [8.59, 13.19, 0.39], [8.74, 14.36, 3.24], [2.88, 14.53, 6.34], [12.3, 10.13, 6.37], [0.42, 6.42, 10.85], [1.2, 4.56, 2.94], [9.65, 8.45, 4.45], [8.42, 12.64, 12.75], [6.34, 0.92, 2.03], [2.02, 0.56, 3.87], [7.43, 14.74, 8.94], [3.33, 3.26, 12.14], [10.19, 1.84, 6.58], [6.33, 2.01, 8.45], [3.35, 6.63, 15.24], [0.62, 11.18, 11.65], [12.21, 4.04, 2.21], [4.9, 10.41, 0.98], [14.95, 13.21, 8.04], [14.53, 13.09, 3.02], [11.0, 6.9, 1.53], [12.45, 11.65, 1.83], [9.72, 2.73, 10.71], [4.84, 13.72, 2.98], [0.73, 3.23, 0.31], [6.84, 7.28, 1.92], [5.46, 4.83, 1.86], [9.91, 8.1, 11.3], [9.44, 2.12, 15.08], [14.79, 0.22, 1.56], [11.41, 12.35, 4.91], [13.04, 13.22, 10.19], [3.81, 13.07, 9.22], [10.58, 14.24, 12.21], [15.05, 2.55, 12.71], [4.92, 11.74, 12.36], [10.29, 9.48, 0.36], [13.5, 14.48, 14.51], [11.4, 10.77, 10.39], [2.38, 8.57, 13.41], [2.64, 11.82, 3.89]]}}, "density": {"method": "The volume that VASP's r²SCAN+rVV10 gave after the learned potential's quench.", "known_error": "It was about 4% under the measured density in 32 chalcogenide glasses and films.", "g_per_cm3": 5.27}, "thermal_conductivity": {"method": "Calculated by the harmonic theory of Allen and Feldman, in r²SCAN+rVV10 without spin, by our plane-wave PAW DFT code. That relaxed the cell's atoms again at its volume, to 0.003 eV/Å, and found its force constants by perturbation theory, at 300 eV and Γ. They were interpolated to 4×4×4 wavevectors, with the long-ranged forces of the Born charges. A mode's diffusivity sums its couplings to the others by the heat flux, and we gave that sum's delta function a Gaussian's standard deviation of 0.28 meV, which is four spacings of the lower half of the modes. The modes have Bose–Einstein statistics, and the structure is frozen at every temperature. Anharmonicity, the long free paths of sound waves, any electrons' heat and a film's interfaces are left out.", "known_error": "It usually reads low, and it failed its check on changes. For about 35 chalcogenide glasses and films at room temperature, it gave a median of about 0.75 of the measured value, and 0.6 to 1.15 for eight in ten. Most bulk selenides read about 0.7, as did Ge₂Sb₂Te₅, the best-measured film, while one laboratory's films and two Te-rich glasses mostly read high. It followed the changes among bulk Ge–Ga–Se glasses, but among like tellurides it did worse than assuming none. Other temperatures are unchecked, and many such glasses soften or crystallise below 600 K.", "at_300_k_w_per_m_k": 0.124, "along_x_y_and_z_at_300_k_w_per_m_k": [0.12, 0.134, 0.118], "by_temperature_w_per_m_k": {"100 K": 0.118, "150 K": 0.122, "200 K": 0.123, "250 K": 0.124, "300 K": 0.124, "400 K": 0.124, "500 K": 0.125, "600 K": 0.125}}, "dielectric_response": {"method": "Perturbation theory in r²SCAN+rVV10 by our DFT code, on one shifted k-point, with the ions' part from the harmonic modes at Γ. One soft mode can dominate that part in a cell.", "known_error": "These weren't checked against measurements, and defect levels in a quenched cell's gap can inflate them. In 99 chalcogenide cells the electronic constant was a median 6% above that of a method in VASP, and the static one 9%. In this cell, the program warned that the k-points may be too few for this response.", "electronic_dielectric_constant": 16.3, "static_dielectric_constant": 38.2, "mean_born_charges_e": {"Ge": 1.94, "Si": 2.02, "Te": -0.49}}, "run_times": ["r²SCAN+rVV10 relaxation, perturbation theory with a field and Allen–Feldman sums in our DFT code (100 atoms): 4,333 s on 16 vCPUs (AMD EPYC)."]}